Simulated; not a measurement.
{"formula": "KDyS2", "space_group": "R-3m", "property": "phonon spectrum", "method": {"name": "harmonic phonons by finite displacements in r²SCAN+rVV10", "program": "Our DFT code for the forces and phonopy 4.13 for the interpolation, with our own scripts for the force constants and sums", "known_error": "In our tests of r²SCAN on insulators without moments, the highest optical frequency at Γ, without any longitudinal shift, was typically 1.3% from the measured one (91 crystals) and the entropy at 298 K 1.2% (62), with nine in ten within about 6 and 4%, but one soft polar mode was 30% too low."}, "notes": ["The force constants are from frozen waves at 8 distinct wavevectors, on a superlattice that is at least 16 Å across.", "The LO–TO splitting is from Born charges and ε∞ found by perturbation theory in our DFT code with r²SCAN.", "The optical frequencies at Γ are without the shift of the longitudinal modes.", "The sums over the modes are given whether or not the crystal survives to each temperature, and leave out anharmonicity and thermal expansion.", "The sums also lack the part of the 4f electrons that are held in the core.", "An instability between the calculated wavevectors could be missed, as could a weak one to a uniform strain.", "The Debye temperature is that of a Debye spectrum with the same mean frequency, and can lie far from the usual one, which rests on the sound waves.", "The dispersion's lines are in the reciprocal axes of the conventional cell, and run from Γ up to the wave that doubles the primitive cell. A point with * is interpolated, which is least sure for the lowest branches, and can make a real mode imaginary. At ζ = 0 the longitudinal modes have their shift for that direction.", "Wavevectors q are in the reciprocal axes of the conventional cell.", "Our tests of these vibrations against measurement had no crystal with a partly filled 4f shell in the core.", "The remaining notes are on the crystal's structure and ground state.", "Dy is calculated as trivalent, with its 4f electrons held in the core, so their moment and levels are left out. Its PAW file is pslibrary's, regenerated with an added f projector that was set by agreement with VASP.", "The gap in r²SCAN+rVV10 is usually too narrow, but the 4f levels that are left out, above all Pr's and Tb's, can really lie inside a wide gap, and make the real one narrower still."], "caution": "The crystal's structure or ground state is in some doubt; see the notes after the results.", "values": {"has_imaginary_modes": false, "highest_frequency_cm-1": 304, "optical_frequencies_at_gamma_cm-1": [105, 105, 172, 186, 186, 221, 221, 244, 280], "highest_longitudinal_frequency_at_gamma_cm-1": 304, "frequencies_at_zone_boundary_cm-1": {"q = (0, 0, 3/2)": [43, 43, 72, 99, 99, 160, 181, 181, 224, 224, 294, 296], "q = (0, 1/2, 1)": [76, 80, 108, 115, 141, 170, 210, 216, 224, 225, 249, 284], "q = (1/2, 0, 1/2)": [83, 83, 107, 140, 140, 145, 206, 219, 230, 230, 245, 284]}, "dispersion_cm-1": {"(ζ, 0, 0)": {"ζ = 0": [0, 0, 0, 105, 105, 172, 186, 221, 221, 244, 280, 302], "ζ = 3/8*": [78, 80, 107, 124, 143, 145, 202, 217, 221, 243, 250, 287], "ζ = 3/4": [55, 59, 93, 106, 135, 159, 199, 215, 219, 245, 263, 283], "ζ = 9/8*": [48, 51, 68, 100, 111, 160, 185, 218, 221, 223, 281, 295], "ζ = 3/2": [76, 80, 108, 115, 141, 170, 210, 216, 224, 225, 249, 284]}, "(ζ, ζ, 0)": {"ζ = 0": [0, 0, 0, 105, 105, 172, 186, 221, 221, 244, 280, 302], "ζ = 1/6*": [64, 75, 108, 112, 128, 151, 203, 214, 223, 247, 258, 288], "ζ = 1/4": [80, 95, 116, 122, 141, 149, 213, 217, 228, 243, 246, 278], "ζ = 1/3*": [82, 114, 114, 138, 139, 140, 217, 221, 222, 245, 246, 275], "ζ = 1/2": [76, 80, 108, 115, 141, 170, 210, 216, 224, 225, 249, 284]}, "(0, 0, ζ)": {"ζ = 0": [0, 0, 0, 105, 105, 186, 186, 186, 221, 221, 280, 304], "ζ = 3/8*": [15, 15, 24, 104, 104, 183, 185, 185, 221, 221, 282, 303], "ζ = 3/4*": [29, 29, 47, 102, 102, 174, 183, 183, 222, 222, 286, 301], "ζ = 9/8*": [39, 39, 64, 100, 100, 165, 182, 182, 223, 223, 290, 299], "ζ = 3/2": [43, 43, 72, 99, 99, 160, 181, 181, 224, 224, 294, 296]}}, "density_of_states": {"bin_width_cm-1": 20, "percent_of_modes": [0, 1, 3, 8, 6, 14, 6, 11, 1, 2, 14, 13, 10, 4, 7, 0]}, "mean_frequency_cm-1": 173, "mean_frequency_by_element_cm-1": {"K": 132, "Dy": 108, "S": 226}, "debye_temperature_of_the_mean_frequency_K": 332, "widest_gap_cm-1": 0, "zero_point_energy_meV_per_atom": 32.2, "vibrational_free_energy_meV_per_atom": {"50 K": 32, "100 K": 28, "200 K": 10, "298 K": -19, "600 K": -151, "1000 K": -386}, "vibrational_entropy_J_per_K_mol_atoms": {"50 K": 3.2, "100 K": 10.8, "200 K": 23.9, "298 K": 32.9, "600 K": 49.7, "1000 K": 62.3}, "isochoric_heat_capacity_J_per_K_mol_atoms": {"50 K": 6.7, "100 K": 15.3, "200 K": 21.6, "298 K": 23.3, "600 K": 24.5, "1000 K": 24.8}, "isochoric_specific_heat_at_298_K_J_per_g_K": 0.351, "mean_on_site_force_constant_N_per_m": {"K": 43, "Dy": 140, "S": 101}, "rms_displacement_along_one_axis_at_298_K_Å": {"K": 0.117, "Dy": 0.084, "S": 0.089}, "rms_displacement_along_one_axis_at_0_K_Å": {"K": 0.059, "Dy": 0.034, "S": 0.051}, "rms_displacement_by_axis_at_298_K_Å": {"K": {"c": 0.107, "perpendicular to c": 0.122}, "Dy": {"c": 0.092, "perpendicular to c": 0.08}, "S": {"c": 0.091, "perpendicular to c": 0.088}}}, "structure": {"cell": {"a": 4.016, "c": 21.791}, "sites": [["K", "3a", 0, 0, 0], ["Dy", "3b", 0, 0, 0.5], ["S", "6c", 0, 0, 0.2347]], "relaxed_in": "r²SCAN+rVV10", "starting_structure": "a measured one from the Crystallography Open Database"}, "ground_state": {"method": "r²SCAN+rVV10", "program": "our DFT code", "energy_above_hull_meV_per_atom": 0, "magnetic_order_without_4f_moments": "none"}, "notes_on_the_results": {"notes": ["The zone's boundary is listed only where a wave doubles the cell. The softest mode there has 80% of its kinetic energy on Dy and 20% on S, and moves the atoms mostly perpendicular to c. Dy moves furthest.", "The spectrum has no gap wider than 6 cm⁻¹.", "The remaining notes are on the crystal's structure and ground state.", "Learned potentials relaxed some other structures of this formula and put them higher, and DFT didn't calculate them, so one may still be lower."]}, "run_times": {"this_property": ["Our DFT code, r²SCAN+rVV10 single point, 19 runs: from 11 s (4 atoms, 256 k-points) to 32 s (8 atoms, 128 k-points) on 4 vCPUs (AMD EPYC), summing to 7.0 min.", "Our DFT code, r²SCAN+rVV10 single point, 15 runs (16 atoms, 64 k-points): 14 to 29 s each on 16 vCPUs, summing to 4.4 min.", "Our DFT code, r²SCAN DFPT permittivity and Born charges with their ground state (4 atoms, 108 k-points, 256-point k-mesh for the field's response in a reduced basis, 400-point k-mesh for the sum of the electric susceptibility): 89 s on 4 vCPUs (AMD EPYC).", "phonopy, phonon spectrum and thermal properties from given force constants (4 atoms): 2 s on 4 vCPUs (AMD EPYC).", "phonopy, phonon density of states from given force constants (4 atoms): 2 s on 4 vCPUs (AMD EPYC).", "phonopy, phonon dispersion from given force constants (4 atoms): 2 s on 4 vCPUs (AMD EPYC).", "Together these used 1.7 vCPU-hours."]}}